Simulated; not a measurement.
{"formula": "RbNa2SbF6", "space_group": "R3", "property": "Bader charges", "method": {"name": "r²SCAN, with Bader's analysis of the density", "program": "our DFT code", "known_error": "In our tests on over 100 crystals, our DFT code's and VASP's mean charges of an element differed by 0.01 e in the median, and by about 0.3 e at most, in perchlorates, where our DFT code's match a calculation with all the electrons."}, "notes": ["A Bader charge is not an oxidation state: in a salt it's usually smaller, and in an alloy it also counts how the atoms share the space.", "Our own script averages the atoms' charges, and gives any maximum of the density on a bond between two like atoms of a non-metal or metalloid to those atoms.", "The values leave out spin–orbit coupling.", "The remaining notes are on the crystal's structure and ground state.", "The gap of a halide in r²SCAN is typically 25 to 35% too narrow, by our tests."], "values": {"mean_charges_e": {"Rb": 0.91, "Na": 0.9, "Sb": 2.21, "F": -0.82}, "mean_basin_volumes_Å3": {"Rb": 25.4, "Na": 8.3, "Sb": 20.1, "F": 16.3}}, "structure": {"cell": {"a": 6.178, "c": 14.504}, "sites": [["Rb", "3a", 0, 0, 0], ["Na", "3a", 0, 0, 0.2337], ["Na", "3a", 0, 0, 0.7501], ["Sb", "3a", 0, 0, 0.5256], ["F", "9b", 0.0067, 0.3705, 0.4902], ["F", "9b", 0.1222, 0.7186, 0.2897]], "relaxed_in": "r²SCAN", "starting_structure": "a calculated one from the Alexandria database"}, "ground_state": {"method": "r²SCAN", "program": "our DFT code", "energy_above_hull_meV_per_atom": 41, "magnetic_order": "none"}, "run_times": {"this_property": ["Our DFT code, r²SCAN single point with Bader charges (10 atoms, 6×6×6 k-mesh): 25 s on 4 vCPUs (Intel Xeon)."]}}